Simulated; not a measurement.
{"formula": "Mn5Ru3", "space_group": "Pmmm", "property": "electric field gradients and quadrupole couplings", "method": {"name": "r²SCAN", "program": "dft", "known_error": "In our tests on 74 crystals, none a known magnet or with a U, 83 quadrupole couplings lay typically 10% from the measured ones, but small ones can be far off, and in four salts with nearly degenerate d orbitals Fe's Mössbauer splittings were mostly 1.6 to 3 times too large."}, "notes": ["The gradients are for atoms at rest. Vzz is the tensor's principal value of largest size. A coupling is the size of eQVzz/h, for the isotope's tabulated quadrupole moment Q (Stone, IAEA, INDC(NDS)-0833, 2021). A site's number counts its element's sites in the structure's order.", "The gradients are those of the magnetic state, whose order, uneven filling of the orbitals or slight distortion can give a site a gradient or an asymmetry that the structure's symmetry forbids. Where it makes a site's atoms differ, the largest is given. An NQR line leaves out the hyperfine field of that order, which would split it.", "The remaining notes are on the crystal's structure and ground state.", "r²SCAN can give a metal moments that are too large, or that the real one lacks, and can choose the wrong order.", "r²SCAN's large moments on Mn made several metals' volumes over 5% too large in our tests."], "caution": "Some of these results are doubtful; see the notes after them.", "values": {"sites": {"Mn1": {"Vzz_1e21_V_per_m2": 3.56, "asymmetry": 0.72, "Vzz_axis": "along b", "isotope": "55Mn", "quadrupole_coupling_size_MHz": 28.4, "highest_NQR_line_MHz": 7.88}, "Mn2": {"Vzz_1e21_V_per_m2": 0.16, "asymmetry": 0.58, "Vzz_axis": "along a", "isotope": "55Mn", "quadrupole_coupling_size_MHz": 1.29, "highest_NQR_line_MHz": 0.366}, "Mn3": {"Vzz_1e21_V_per_m2": 2.44, "asymmetry": 0.47, "Vzz_axis": "along a", "isotope": "55Mn", "quadrupole_coupling_size_MHz": 19.5, "highest_NQR_line_MHz": 5.63}, "Mn4": {"Vzz_1e21_V_per_m2": -1.35, "asymmetry": 0.88, "Vzz_axis": "along b", "isotope": "55Mn", "quadrupole_coupling_size_MHz": 10.8, "highest_NQR_line_MHz": 2.91}, "Ru1": {"Vzz_1e21_V_per_m2": -1.3, "asymmetry": 0.84, "isotope": "101Ru", "quadrupole_coupling_size_MHz": 14.4, "highest_NQR_line_MHz": 3.91}, "Ru2": {"Vzz_1e21_V_per_m2": 0.71, "asymmetry": 0.21, "isotope": "101Ru", "quadrupole_coupling_size_MHz": 7.9, "highest_NQR_line_MHz": 2.35}}}, "structure": {"cell": {"a": 3.098, "b": 4.203, "c": 8.383}, "sites": [["Mn", "1a", 0, 0, 0], ["Mn", "1c", 0, 0, 0.5], ["Mn", "1f", 0.5, 0.5, 0], ["Mn", "2r", 0, 0.5, 0.2527], ["Ru", "1h", 0.5, 0.5, 0.5], ["Ru", "2s", 0.5, 0, 0.2471]], "relaxed_in": "r²SCAN", "starting_structure": "a calculated one from the Alexandria database"}, "ground_state": {"method": "r²SCAN", "program": "dft", "energy_above_hull_meV_per_atom": 20, "magnetic_order": "ferrimagnetic"}, "notes_on_the_results": {"notes": ["By Löwdin's projections, Mn1's d orbitals hold 5.55 electrons, and dxy + dx²−y² − (dxz + dyz)/2 − dz² is 0.00, with z along the axis of Vzz; Mn3's d orbitals hold 5.58 electrons, and dxy + dx²−y² − (dxz + dyz)/2 − dz² is 0.00, with z along the axis of Vzz; Mn4's d orbitals hold 5.54 electrons, and dxy + dx²−y² − (dxz + dyz)/2 − dz² is −0.01, with z along the axis of Vzz. These counts move charge from anions to cations, so they compare only between sites with like neighbours, and to about 0.03 electron. A positive imbalance makes Vzz more positive, but uneven p orbitals, which aren't counted, often outweigh it.", "At Ru1 and Ru2, a coarser mesh of k-points may change the gradient by up to a quarter, or by 0.04 × 10²¹ V/m² where it is small.", "Where the asymmetry is near 1, Vzz's sign and axis say little."]}, "run_times": {"this_property": ["r²SCAN single point with electric field gradients, 2 runs (8 atoms, spin-polarised): 32 s (1,650 k-points) and 73 s (3,458 k-points) on 16 vCPUs (AMD EPYC).", "r²SCAN single point (8 atoms, 800 k-points, spin-polarised): 41 s on 16 vCPUs (Intel Xeon).", "Together these used 39 vCPU-minutes."]}}